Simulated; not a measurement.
{"formula": "YbPd(CO3)2", "space_group": "P-1", "property": "orbital make-up of the electronic states", "method": {"name": "r²SCAN, with Löwdin's projections of the states", "program": "our DFT code", "known_error": "In our tests on 61 crystals, our DFT code and VASP agreed within 0.05 eV on a centre and 1 point on a share nine times in ten, but another choice of orbitals often changes a share by 10 to 60% of itself, and typically moves a centre by 0.1 eV, or by 0.3 for an early metal's d and 0.7 for a metal's p."}, "notes": ["Our DFT code projects the states on free atoms' orbitals, made orthogonal by Löwdin's method, and our own script averages over energy, so counts and shares are approximate.", "A shell's centre is the mean energy of the middle 80% of its filled states, over all its element's atoms, and its marks are the means around their 10% and 90% points. Its count includes its share of the bonds, so a formally empty shell has one too.", "What a shell has below the lowest energy that is counted, as in the 2s bands of N, O and F, is left out, so its count can be short.", "Energies are from the Fermi level, and states are counted down to −12 eV. A shell may have gaps between its marks, so its centre is a mean and needn't be a level. Weight in a distant band can pull a mark far out, and the centre too.", "Densities of states are of both spins, and are converged to about 5%, except beside narrow peaks and in dips. Those at the Fermi level are averaged over about 0.1 eV, so beside a steep edge they take in its tail.", "The rest of the states lies in shells that aren't named, such as most elements' outer s, or in no orbital, as between the atoms. Most metals' empty p shells aren't projected on, so their neighbours' counts and shares take in part of that weight.", "The d shell of Yb is wide enough to take in part of the neighbours' states, so its weight in the filled states and at the Fermi level can be too high.", "These states are calculated without spin–orbit coupling, which would split Yb 4f.", "The remaining notes are on the crystal's structure and ground state.", "r²SCAN binds trivalent Yb too weakly, by about 0.6 eV for each Yb atom beyond its usual error, and divalent YbCl₂ by 0.4, in our tests against measurement. It also puts Yb's filled 4f levels too high, which narrows the gap of a compound of divalent Yb or closes it.", "r²SCAN can give a metal moments that are too large, or that the real one lacks, and can choose the wrong order."], "caution": "The crystal's structure or ground state is in some doubt; see the notes after the results.", "structure": {"cell": {"a": 4.739, "b": 5.099, "c": 5.845, "alpha": 92.46, "beta": 107.32, "gamma": 114.46}, "sites": [["Yb", "1a", 0, 0, 0], ["Pd", "1g", 0, 0.5, 0.5], ["C", "2i", 0.4719, 0.6843, 0.2394], ["O", "2i", 0.247, 0.3019, 0.7569], ["O", "2i", 0.252, 0.4408, 0.2655], ["O", "2i", 0.4179, 0.9037, 0.2057]], "relaxed_in": "r²SCAN", "starting_structure": "a calculated one from the Alexandria database"}, "values": {"filled_shells": {"Yb 5d": {"electrons_per_atom": 1.0, "centre_eV": -6.43, "lower_mark_eV": -10.1, "upper_mark_eV": -3.1}, "Yb 4f": {"electrons_per_atom": 13.4, "centre_eV": -1.37, "lower_mark_eV": -1.9, "upper_mark_eV": -0.8}, "Pd 4d": {"electrons_per_atom": 8.9, "centre_eV": -1.59, "lower_mark_eV": -4.8, "upper_mark_eV": -0.7}, "C 2p": {"electrons_per_atom": 1.4, "centre_eV": -8.37, "lower_mark_eV": -9.0, "upper_mark_eV": -6.7}, "O 2p": {"electrons_per_atom": 4.7, "centre_eV": -5.63, "lower_mark_eV": -9.5, "upper_mark_eV": -2.8}}, "states_at_the_fermi_level_per_eV_per_atom": 0.5, "mean_states_per_eV_per_atom_in_ranges_from_the_fermi_level": {"−1.5 to 0 eV": 0.89, "−0.3 to 0 eV": 0.33, "0 to 0.3 eV": 0.33, "0 to 1.5 eV": 0.13}, "shares_at_the_fermi_level_percent": {"Yb 4f": 58, "Pd 4d": 24, "O 2p": 14, "C 2p": 1, "Yb 5d": 1, "the rest": 3}, "states_at_the_fermi_level_per_eV_per_atom_of_its_element": {"Yb 5d": 0.026, "Yb 4f": 2.93, "Pd 4d": 1.18, "C 2p": 0.019, "O 2p": 0.12}}, "ground_state": {"method": "r²SCAN", "program": "our DFT code", "energy_above_hull_meV_per_atom": 48, "magnetic_order": "ferrimagnetic"}, "notes_on_the_results": {"notes": ["Within 1.5 eV of the Fermi level the density of states, per eV and atom and averaged over about 0.1 eV, is highest (3.52) at the lower end of that range. Unaveraged, it is under 0.002, as in a gap or a very light band, from about +0.27 to +1.07 eV.", "The remaining notes are on the crystal's structure and ground state.", "Started from a learned potential's guess instead, DFT relaxes the crystal into another form, with space group P-1 and 12.23 Å³ per atom, which is 3 meV per atom lower.", "With an open 4f shell on Yb, the crystal may really have a gap: in our tests r²SCAN left none in NaYbS₂, to which HSE06 gave 2.2 eV.", "Spin–orbit coupling takes the ground state's density of states at the Fermi level from 0.50 to 0.93 per eV per atom. So large a change may come from a sharp peak, and is then unreliable."]}, "run_times": {"this_property": ["Our DFT code, r²SCAN single point with density of states (10 atoms, 504 k-points, 2,880-point k-mesh for the density of states, spin-polarised): 4.5 min on 16 vCPUs (Intel Xeon)."]}}